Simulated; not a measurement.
{"formula": "MgAg4Ga", "space_group": "P4/mmm", "property": "electric field gradients and quadrupole couplings", "method": {"name": "r²SCAN", "program": "dft", "known_error": "In our tests on 74 crystals, 83 quadrupole couplings of various elements lay typically 10% from the measured ones, and within 25% four times in five, though small ones can be far off."}, "notes": ["The gradients are for atoms at rest. Vzz is the tensor's principal value of largest size. A coupling is the size of eQVzz/h, for the isotope's tabulated quadrupole moment Q (Stone, IAEA, INDC(NDS)-0833, 2021). A site's number counts its element's sites in the structure's order."], "caution": "Some of these results are doubtful; see the notes after them.", "values": {"sites": {"Mg": {"Vzz_1e21_V_per_m2": -0.03}, "Ag1": {"Vzz_1e21_V_per_m2": 0.9, "asymmetry": 0.0}, "Ag2": {"Vzz_1e21_V_per_m2": 2.16, "asymmetry": 0.0}, "Ga": {"Vzz_1e21_V_per_m2": -1.97, "asymmetry": 0.0, "Vzz_axis": "along c", "isotope": "69Ga", "quadrupole_coupling_size_MHz": 8.16, "highest_NQR_line_MHz": 4.08}}}, "structure": {"cell": {"a": 3.06, "c": 11.124}, "sites": [["Mg", "1a", 0, 0, 0], ["Ag", "2g", 0, 0, 0.3401], ["Ag", "2h", 0.5, 0.5, 0.1675], ["Ga", "1d", 0.5, 0.5, 0.5]], "relaxed_in": "r²SCAN", "starting_structure": "a calculated one from the Alexandria database"}, "ground_state": {"method": "r²SCAN", "program": "dft", "energy_above_hull_meV_per_atom": 54, "magnetic_order": "none"}, "notes_on_the_results": {"notes": ["At Ga, a coarser mesh of k-points changes the gradient by 7%.", "By Löwdin's projections, Ga's p orbital along the axis of Vzz holds 0.96 electrons, and the two across it 0.76 each on average. These counts move charge from anions to cations, so they compare only between sites with like neighbours, and to about 0.03 electron. In our tests such counts followed large changes of a gradient, but not always those of about 10%.", "At Mg, Ag1 and Ag2, a coarser mesh of k-points may change the gradient by up to a quarter, or by 0.04 × 10²¹ V/m² where it is small.", "At Mg the asymmetry comes out as 0.00, and 25Mg's coupling and highest NQR line as 0.143 and 0.043 MHz. Only Vzz is given as a value, and it shows only that the gradient is near zero, since in a metal so small a one may be mostly the k-mesh's noise.", "The remaining notes are on the crystal's structure and ground state.", "Started from a learned potential's guess instead, DFT relaxes the crystal into another form, with space group P4/mmm and 17.31 Å³ per atom, which is 15 meV per atom lower, and which the energy above the hull doesn't count."]}, "run_times": {"this_property": ["r²SCAN single point with electric field gradients (6 atoms, 3,610 k-points): 13 s on 16 vCPUs (AMD EPYC).", "r²SCAN single point with electric field gradients (6 atoms, 1,800 k-points): 24 s on 4 vCPUs (AMD EPYC).", "r²SCAN single point (6 atoms, 768 k-points): 11 s on 4 vCPUs (AMD EPYC).", "Together these used 5.8 vCPU-minutes."]}}